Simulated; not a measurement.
{"material": "Ru on H-terminated diamond(110)", "family": "contacts to diamond", "design": {"semiconductor": "diamond", "face": "(110)", "contact": "Ru", "termination": "H"}, "name": "Ru on H-terminated diamond(110)", "semiconductor": "diamond", "semiconductor_face": "(110)", "contact": "Ru", "contact_structure": "hcp", "contact_space_group": "P6_3/mmc", "spin": "none, so any magnetic order is left out", "terminating_element": "H", "segregated_element": null, "method": "Periodic cells of alternating semiconductor and contact, each with two interfaces and its own orientation of the contact, which takes the strain. The learned potential PET-MAD chose each cell's endings and arrangement. Our DFT code then relaxed all but the semiconductor's middle in r²SCAN (PAW, 480 eV). A barrier joins r²SCAN's Fermi level to the bulk's HSE06 band edges through the electrostatic potential in that middle, with spin–orbit coupling in the valence edge. It and the interface energy are means of the cell's two interfaces. The interface energy is against the bulk semiconductor and the strained contact, whose strain energy is the learned potential's, at the chemical potentials given, which are in the middle of any range that is left free, and against the pure element for any added atoms. That with no reservoir has each cell at the potentials that favour it least, of those that the two crystals allow. A relaxation has settled once its forces are under 0.12 eV/Å and the next step promises under 0.03 eV, or once they are under 0.35 eV/Å and two steps have gained under 0.03 eV.", "check_against_measurements": {"summary": "This method failed its comparison with measurements on such contacts. Against published hole barriers of 38 contacts on bare or terminated diamond, it was 0.62 eV off (root mean square), and 0.31 eV too high on average. The difference between two contacts or terminations was 0.66 eV off, which ties with the 0.67 eV of predicting none. Compounds and interface energies are unchecked. That comparison came before terminated faces were made to keep their order, and a rerun of most of those cases was no better. The calculated gap is 5.30 eV, against a measured 5.47 (as quoted by Baumann and Nemanich, Journal of Applied Physics 83, 2072, 1998). So these values are this method's, and aren't known to be a real contact's.", "properties": {}}, "notes": ["with one cell, the barrier is that of the arrangement found, and another search could give a different one", "every interface is clean and at 0 K; the search lets the outer 3 to 4 Å of each crystal mix, which for a reactive metal can take up most or all of the contact, as that may be only 11 Å thick", "the search is short and can miss the lowest arrangement, and the barriers have no image lowering or band bending", "the k-mesh is shifted to leave out the zone's centre, so states at a band's very edge aren't sampled; a negative barrier means that the Fermi level lies in the band, and its size is rough", "VASP supplied the band edges' small steps from the k-mesh to the true extrema, and the spin–orbit shift", "each face has one terminating atom for each of its outer atoms, and the search favoured arrangements that keep that layer on it under the contact"], "caution": "Some of these results are doubtful; see the notes after them.", "electron_barrier_eV": 4.91, "hole_barrier_eV": 0.39, "hse06_band_gap_eV": 5.3, "interface_energy_J_per_m2": 2.18, "interface_energy_with_no_reservoir_J_per_m2": 2.18, "values_are": "means over the cells", "cells_without_a_result": 0, "barrier_standard_error_eV": 0.14, "barrier_standard_error_is": "from the 0.14 eV by which such a contact's cells usually scatter", "chemical_potentials_against_the_elements_eV": {"C": 0.0, "Ru": 0.0}, "cells": [{"contact_face": "(10-11)", "contact_strains_percent": [3.4, -1.1], "area_angstrom2": 53.8, "formula": "C156H24Ru56", "electron_barrier_eV": 4.91, "hole_barrier_eV": 0.39, "interface_energy_J_per_m2": 2.18, "rough_electron_barriers_at_the_semiconductors_upper_and_lower_faces_from_the_field_in_its_middle_eV": [4.98, 4.84], "k_mesh": [6, 4, 1], "largest_force_eV_per_angstrom": 0.148, "relaxation_settled": true, "thickest_mixed_layer_angstrom": 0.0, "contact_atoms": 56, "contact_atoms_over_3.6_angstrom_from_the_semiconductors": 53, "structure_from_the_learned_potential": {"lattice_angstrom": [[-5.035, 0.0, 0.0], [-2.518, -10.682, 0.0], [1.759, 3.221, 34.491]], "species": ["Ru", "Ru", "Ru", "Ru", "Ru", "Ru", "Ru", "Ru", "Ru", "Ru", "Ru", "Ru", "Ru", "Ru", "Ru", "Ru", "H", "H", "H", "H", "H", "H", "H", "H", "H", "H", "H", "H", "C", "C", "C", "C", "C", "C", "C", "C", "C", "C", "C", "C", "C", "C", "C", "C", "C", "C", "C", "C", "C", "C", "C", "C", "C", "C", "C", "C", "C", "C", "C", "C", "C", "C", "C", "C", "C", "C", "C", "C", "C", "C", "C", "C", "C", "C", "C", "C", "C", "C", "C", "C", "C", "C", "C", "C", "C", "C", "C", "C", "C", "C", "C", "C", "C", "C", "C", "C", "C", "C", "C", "C", "C", "C", "C", "C", "C", "C", "C", "C", "C", "C", "C", "C", "C", "C", "C", "C", "C", "C", "C", "C", "C", "C", "C", "C", "C", "C", "C", "C", "C", "C", "C", "C", "C", "C", "C", "C", "C", "C", "C", "C", "C", "C", "C", "C", "C", "C", "C", "C", "C", "C", "C", "C", "C", "C", "C", "C", "C", "C", "C", "C", "C", "C", "C", "C", "C", "C", "C", "C", "C", "C", "C", "C", "C", "C", "C", "C", "C", "C", "C", "C", "C", "C", "C", "C", "H", "H", "H", "H", "H", "H", "H", "H", "H", "H", "H", "H", "Ru", "Ru", "Ru", "Ru", "Ru", "Ru", "Ru", "Ru", "Ru", "Ru", "Ru", "Ru", "Ru", "Ru", "Ru", "Ru", "Ru", "Ru", "Ru", "Ru", "Ru", "Ru", "Ru", "Ru", "Ru", "Ru", "Ru", "Ru", "Ru", "Ru", "Ru", "Ru", "Ru", "Ru", "Ru", "Ru", "Ru", "Ru", "Ru", "Ru"], "cartesian_positions_angstrom": [[-1.808, -0.904, -13.949], [-1.182, -3.575, -13.944], [-5.586, -6.244, -13.944], [-4.958, -8.915, -13.944], [-4.305, -0.167, -13.631], [-3.677, -2.838, -13.629], [-3.046, -5.508, -13.627], [-2.415, -8.178, -13.628], [-0.468, -1.971, -11.974], [-4.876, -4.642, -11.97], [-3.616, -9.985, -11.974], [-4.243, -7.316, -11.972], [-2.938, -1.213, -11.697], [-1.677, -6.555, -11.693], [-2.311, -3.883, -11.69], [-6.087, -9.226, -11.69], [-2.523, -4.135, -9.086], [-6.297, -9.223, -9.085], [-5.039, -4.138, -9.073], [-5.034, -7.693, -9.066], [-3.779, -5.66, -9.076], [-1.257, -2.102, -9.069], [-2.519, -7.687, -9.076], [-3.779, -2.097, -9.073], [-3.781, -9.22, -9.065], [-2.52, -0.575, -9.07], [-6.3, -5.648, -9.069], [-5.04, -0.579, -9.069], [-3.782, -6.248, -8.152], [-5.037, -3.545, -8.151], [-6.3, -9.814, -8.152], [-2.523, -7.103, -8.148], [-5.041, -7.104, -8.143], [-1.261, -2.692, -8.147], [-3.779, -9.811, -8.143], [-2.522, -3.544, -8.154], [-5.039, -10.662, -8.145], [-6.3, -6.25, -8.15], [-2.523, -10.668, -8.149], [-3.779, -2.69, -8.15], [-6.303, -8.903, -6.922], [-2.523, -0.893, -6.918], [-5.041, -4.454, -6.922], [-1.263, -5.337, -6.921], [-3.784, -5.341, -6.922], [-5.043, -8.017, -6.918], [-1.266, -1.78, -6.919], [-3.78, -8.898, -6.916], [-5.042, -0.897, -6.919], [-2.522, -8.015, -6.917], [-2.524, -4.459, -6.923], [-3.78, -1.778, -6.921], [-2.522, -0.004, -5.661], [-2.519, -7.121, -5.662], [-6.298, -9.794, -5.661], [-5.038, -3.562, -5.665], [-3.78, -9.793, -5.66], [-2.521, -10.686, -5.661], [-1.261, -2.671, -5.661], [-2.521, -3.563, -5.664], [-6.296, -6.229, -5.66], [-5.038, -7.123, -5.661], [-3.78, -2.67, -5.663], [-3.778, -6.231, -5.662], [-5.036, -0.893, -4.403], [-5.038, -8.012, -4.405], [-3.778, -8.901, -4.405], [-2.519, -8.01, -4.405], [-2.522, -4.452, -4.405], [-5.039, -4.448, -4.408], [-1.261, -1.781, -4.405], [-2.52, -0.891, -4.403], [-6.296, -8.902, -4.405], [-3.777, -1.782, -4.405], [-1.261, -5.339, -4.403], [-3.782, -5.341, -4.406], [0.0, 0.0, -3.147], [-1.259, -2.67, -3.147], [-2.518, -7.121, -3.147], [-3.777, -9.792, -3.147], [-2.518, 0.0, -3.147], [-3.777, -2.67, -3.147], [-5.036, -7.121, -3.147], [-6.294, -9.792, -3.147], [-5.036, -3.561, -3.147], [-6.294, -6.231, -3.147], [-2.518, -3.561, -3.147], [-3.777, -6.231, -3.147], [-6.294, -8.902, -1.888], [-5.036, -0.89, -1.888], [-1.259, -5.341, -1.888], [-2.518, -8.011, -1.888], [-3.777, -8.902, -1.888], [-2.518, -0.89, -1.888], [-3.777, -5.341, -1.888], [-5.036, -8.011, -1.888], [-3.777, -1.78, -1.888], [-5.036, -4.451, -1.888], [-1.259, -1.78, -1.888], [-2.518, -4.451, -1.888], [-5.036, -7.121, -0.629], [-6.294, -9.792, -0.629], [-5.036, -3.561, -0.629], [-6.294, -6.231, -0.629], [-2.518, -7.121, -0.629], [-3.777, -9.792, -0.629], [-2.518, -3.561, -0.629], [-3.777, -6.231, -0.629], [-2.518, 0.0, -0.629], [-3.777, -2.67, -0.629], [0.0, 0.0, -0.629], [-1.259, -2.67, -0.629], [-3.777, -5.341, 0.629], [-5.036, -8.011, 0.629], [-3.777, -1.78, 0.629], [-5.036, -4.451, 0.629], [-6.294, -5.341, 0.629], [-2.518, -8.011, 0.629], [-1.259, -1.78, 0.629], [-2.518, -4.451, 0.629], [-3.777, -8.902, 0.629], [-2.518, -0.89, 0.629], [-6.294, -8.902, 0.629], [-5.036, -0.89, 0.629], [-2.518, -3.561, 1.888], [-3.777, -6.231, 1.888], [-2.518, 0.0, 1.888], [-3.777, -2.67, 1.888], [-5.036, -3.561, 1.888], [-6.294, -6.231, 1.888], [0.0, 0.0, 1.888], [-1.259, -2.67, 1.888], [-2.518, -7.121, 1.888], [-3.777, -9.792, 1.888], [-5.036, -7.121, 1.888], [-6.294, -9.792, 1.888], [-1.259, -1.78, 3.147], [-2.518, -4.451, 3.147], [-3.777, -8.902, 3.147], [-2.518, -0.89, 3.147], [-3.777, -1.78, 3.147], [-5.036, -4.451, 3.147], [-6.294, -8.902, 3.147], [-5.036, -0.89, 3.147], [-1.259, -5.341, 3.147], [-2.518, -8.011, 3.147], [-3.777, -5.341, 3.147], [-5.036, -8.011, 3.147], [-3.779, -2.671, 4.406], [-1.26, -2.67, 4.403], [-5.037, -3.561, 4.404], [-2.519, -3.561, 4.406], [-3.778, -9.792, 4.406], [-5.038, -10.683, 4.405], [-5.038, -7.121, 4.405], [-2.52, -7.122, 4.407], [-2.519, -10.682, 4.406], [-6.297, -6.23, 4.406], [-6.296, -9.791, 4.405], [-3.779, -6.23, 4.407], [-3.778, -1.777, 5.665], [-5.036, -4.452, 5.663], [-2.521, -4.452, 5.665], [-1.26, -1.778, 5.662], [-5.04, -8.015, 5.662], [-3.779, -8.898, 5.663], [-2.52, -0.892, 5.663], [-1.262, -5.337, 5.664], [-2.52, -8.014, 5.664], [-6.299, -8.901, 5.664], [-5.037, -0.892, 5.666], [-3.778, -5.338, 5.668], [-5.039, -3.539, 6.892], [-1.263, -2.687, 6.891], [-6.297, -6.251, 6.89], [-2.52, -3.543, 6.894], [-3.778, -2.688, 6.894], [-5.038, -7.104, 6.89], [-3.778, -9.81, 6.891], [-2.518, -10.66, 6.895], [-3.778, -6.252, 6.895], [-2.52, -7.104, 6.892], [-5.038, -10.663, 6.893], [-6.295, -9.808, 6.895], [-5.037, -7.697, 7.811], [-6.296, -5.661, 7.814], [-1.262, -2.1, 7.816], [-5.038, -4.125, 7.82], [-6.295, -9.218, 7.817], [-2.511, -7.695, 7.817], [-2.514, -4.129, 7.818], [-3.781, -9.216, 7.814], [-3.778, -2.103, 7.821], [-2.518, -0.565, 7.819], [-3.781, -5.663, 7.828], [-5.041, -0.568, 7.829], [-5.176, -0.522, 10.408], [-3.917, -5.865, 10.409], [-4.55, -3.193, 10.413], [-3.289, -8.533, 10.416], [-1.98, -2.427, 10.694], [-5.124, -10.439, 10.695], [-1.348, -5.101, 10.694], [-5.756, -7.773, 10.697], [-3.813, -1.565, 12.347], [-3.183, -4.235, 12.347], [-2.552, -6.905, 12.349], [-6.96, -9.576, 12.35], [-1.272, -0.828, 12.662], [-5.679, -3.5, 12.664], [-5.048, -6.169, 12.664], [-4.421, -8.841, 12.668], [-6.168, -7.925, 14.406], [-1.763, -5.254, 14.406], [-5.539, -10.596, 14.406], [-2.392, -2.584, 14.405], [-3.627, -7.199, 14.743], [-4.256, -4.529, 14.742], [-2.997, -9.87, 14.744], [-4.886, -1.858, 14.742], [-4.762, -8.959, 16.432], [-5.392, -6.288, 16.432], [-1.615, -0.949, 16.432], [-0.986, -3.618, 16.432], [-2.225, -8.241, 16.78], [-2.854, -5.57, 16.78], [-4.113, -0.23, 16.78], [-3.484, -2.9, 16.78], [-3.359, -10.001, 18.469], [-3.988, -7.329, 18.468], [-5.247, -1.989, 18.47], [-4.618, -4.659, 18.469], [-5.852, -9.275, 18.806], [-6.483, -6.604, 18.806], [-2.706, -1.264, 18.807], [-2.076, -3.934, 18.807]]}, "structure_relaxed_in_r2scan": {"lattice_angstrom": [[-5.035, 0.0, 0.0], [-2.518, -10.682, 0.0], [1.8, 3.247, 34.56]], "species": ["Ru", "Ru", "Ru", "Ru", "Ru", "Ru", "Ru", "Ru", "Ru", "Ru", "Ru", "Ru", "Ru", "Ru", "Ru", "Ru", "H", "H", "H", "H", "H", "H", "H", "H", "H", "H", "H", "H", "C", "C", "C", "C", "C", "C", "C", "C", "C", "C", "C", "C", "C", "C", "C", "C", "C", "C", "C", "C", "C", "C", "C", "C", "C", "C", "C", "C", "C", "C", "C", "C", "C", "C", "C", "C", "C", "C", "C", "C", "C", "C", "C", "C", "C", "C", "C", "C", "C", "C", "C", "C", "C", "C", "C", "C", "C", "C", "C", "C", "C", "C", "C", "C", "C", "C", "C", "C", "C", "C", "C", "C", "C", "C", "C", "C", "C", "C", "C", "C", "C", "C", "C", "C", "C", "C", "C", "C", "C", "C", "C", "C", "C", "C", "C", "C", "C", "C", "C", "C", "C", "C", "C", "C", "C", "C", "C", "C", "C", "C", "C", "C", "C", "C", "C", "C", "C", "C", "C", "C", "C", "C", "C", "C", "C", "C", "C", "C", "C", "C", "C", "C", "C", "C", "C", "C", "C", "C", "C", "C", "C", "C", "C", "C", "C", "C", "C", "C", "C", "C", "C", "C", "C", "C", "C", "C", "H", "H", "H", "H", "H", "H", "H", "H", "H", "H", "H", "H", "Ru", "Ru", "Ru", "Ru", "Ru", "Ru", "Ru", "Ru", "Ru", "Ru", "Ru", "Ru", "Ru", "Ru", "Ru", "Ru", "Ru", "Ru", "Ru", "Ru", "Ru", "Ru", "Ru", "Ru", "Ru", "Ru", "Ru", "Ru", "Ru", "Ru", "Ru", "Ru", "Ru", "Ru", "Ru", "Ru", "Ru", "Ru", "Ru", "Ru"], "cartesian_positions_angstrom": [[-1.836, -0.905, -14.002], [-1.206, -3.576, -14.0], [-5.612, -6.246, -14.002], [-4.983, -8.917, -14.001], [-4.331, -0.171, -13.671], [-3.701, -2.841, -13.67], [-3.071, -5.511, -13.671], [-2.442, -8.181, -13.671], [-0.462, -1.972, -12.03], [-4.867, -4.642, -12.029], [-3.609, -9.982, -12.03], [-4.24, -7.315, -12.031], [-2.915, -1.191, -11.752], [-1.656, -6.531, -11.756], [-2.286, -3.864, -11.752], [-6.064, -9.203, -11.752], [-2.516, -4.125, -9.094], [-6.293, -9.23, -9.095], [-5.031, -4.128, -9.082], [-5.032, -7.689, -9.081], [-3.777, -5.667, -9.084], [-1.252, -2.104, -9.082], [-2.518, -7.691, -9.084], [-3.777, -2.103, -9.084], [-3.778, -9.229, -9.086], [-2.512, -0.57, -9.087], [-6.289, -5.663, -9.086], [-5.039, -0.57, -9.088], [-3.776, -6.251, -8.16], [-5.032, -3.542, -8.156], [-6.295, -9.815, -8.162], [-2.518, -7.106, -8.159], [-5.034, -7.105, -8.156], [-1.255, -2.688, -8.157], [-3.778, -9.814, -8.16], [-2.515, -3.539, -8.162], [-5.035, -10.665, -8.16], [-6.293, -6.253, -8.161], [-2.519, -10.666, -8.166], [-3.775, -2.688, -8.158], [-6.294, -8.901, -6.932], [-2.517, -0.891, -6.93], [-5.035, -4.454, -6.927], [-1.258, -5.339, -6.932], [-3.778, -5.339, -6.931], [-5.034, -8.017, -6.928], [-1.258, -1.776, -6.928], [-3.776, -8.902, -6.93], [-5.035, -0.891, -6.933], [-2.518, -8.016, -6.928], [-2.518, -4.457, -6.934], [-3.775, -1.775, -6.929], [-2.517, -0.001, -5.666], [-2.52, -7.122, -5.666], [-6.294, -9.792, -5.666], [-5.035, -3.559, -5.666], [-3.776, -9.792, -5.665], [-2.517, -10.685, -5.667], [-1.26, -2.669, -5.666], [-2.518, -3.562, -5.67], [-6.296, -6.23, -5.666], [-5.037, -7.122, -5.667], [-3.775, -2.668, -5.666], [-3.778, -6.229, -5.666], [-5.035, -0.89, -4.406], [-5.034, -8.01, -4.407], [-3.775, -8.902, -4.406], [-2.516, -8.01, -4.407], [-2.517, -4.45, -4.409], [-5.035, -4.45, -4.408], [-1.258, -1.782, -4.407], [-2.516, -0.889, -4.407], [-6.293, -8.902, -4.406], [-3.775, -1.78, -4.406], [-1.258, -5.341, -4.407], [-3.777, -5.341, -4.406], [0.0, 0.0, -3.147], [-1.259, -2.67, -3.147], [-2.518, -7.121, -3.147], [-3.777, -9.792, -3.147], [-2.518, 0.0, -3.147], [-3.777, -2.67, -3.147], [-5.036, -7.121, -3.147], [-6.294, -9.792, -3.147], [-5.036, -3.561, -3.147], [-6.294, -6.231, -3.147], [-2.518, -3.561, -3.147], [-3.777, -6.231, -3.147], [-6.294, -8.902, -1.888], [-5.036, -0.89, -1.888], [-1.259, -5.341, -1.888], [-2.518, -8.011, -1.888], [-3.777, -8.902, -1.888], [-2.518, -0.89, -1.888], [-3.777, -5.341, -1.888], [-5.036, -8.011, -1.888], [-3.777, -1.78, -1.888], [-5.036, -4.451, -1.888], [-1.259, -1.78, -1.888], [-2.518, -4.451, -1.888], [-5.036, -7.121, -0.629], [-6.294, -9.792, -0.629], [-5.036, -3.561, -0.629], [-6.294, -6.231, -0.629], [-2.518, -7.121, -0.629], [-3.777, -9.792, -0.629], [-2.518, -3.561, -0.629], [-3.777, -6.231, -0.629], [-2.518, 0.0, -0.629], [-3.777, -2.67, -0.629], [0.0, 0.0, -0.629], [-1.259, -2.67, -0.629], [-3.777, -5.341, 0.629], [-5.036, -8.011, 0.629], [-3.777, -1.78, 0.629], [-5.036, -4.451, 0.629], [-6.294, -5.341, 0.629], [-2.518, -8.011, 0.629], [-1.259, -1.78, 0.629], [-2.518, -4.451, 0.629], [-3.777, -8.902, 0.629], [-2.518, -0.89, 0.629], [-6.294, -8.902, 0.629], [-5.036, -0.89, 0.629], [-2.518, -3.561, 1.888], [-3.777, -6.231, 1.888], [-2.518, 0.0, 1.888], [-3.777, -2.67, 1.888], [-5.036, -3.561, 1.888], [-6.294, -6.231, 1.888], [0.0, 0.0, 1.888], [-1.259, -2.67, 1.888], [-2.518, -7.121, 1.888], [-3.777, -9.792, 1.888], [-5.036, -7.121, 1.888], [-6.294, -9.792, 1.888], [-1.259, -1.78, 3.147], [-2.518, -4.451, 3.147], [-3.777, -8.902, 3.147], [-2.518, -0.89, 3.147], [-3.777, -1.78, 3.147], [-5.036, -4.451, 3.147], [-6.294, -8.902, 3.147], [-5.036, -0.89, 3.147], [-1.259, -5.341, 3.147], [-2.518, -8.011, 3.147], [-3.777, -5.341, 3.147], [-5.036, -8.011, 3.147], [-3.775, -2.67, 4.406], [-1.258, -2.668, 4.407], [-5.035, -3.562, 4.407], [-2.517, -3.562, 4.406], [-3.776, -9.79, 4.404], [-5.034, -10.682, 4.406], [-5.036, -7.122, 4.404], [-2.517, -7.121, 4.404], [-2.518, -10.681, 4.407], [-6.294, -6.231, 4.405], [-6.293, -9.79, 4.405], [-3.776, -6.231, 4.406], [-3.776, -1.776, 5.669], [-5.036, -4.454, 5.67], [-2.519, -4.455, 5.668], [-1.26, -1.774, 5.669], [-5.037, -8.014, 5.666], [-3.778, -8.897, 5.666], [-2.519, -0.892, 5.668], [-1.26, -5.338, 5.667], [-2.519, -8.013, 5.666], [-6.296, -8.897, 5.665], [-5.034, -0.894, 5.67], [-3.778, -5.338, 5.67], [-5.038, -3.542, 6.898], [-1.262, -2.689, 6.894], [-6.297, -6.25, 6.896], [-2.519, -3.543, 6.896], [-3.778, -2.691, 6.895], [-5.04, -7.104, 6.896], [-3.78, -9.808, 6.894], [-2.521, -10.657, 6.896], [-3.78, -6.254, 6.899], [-2.519, -7.103, 6.897], [-5.036, -10.66, 6.897], [-6.295, -9.809, 6.894], [-5.042, -7.69, 7.82], [-6.297, -5.664, 7.822], [-1.264, -2.102, 7.817], [-5.041, -4.131, 7.823], [-6.295, -9.225, 7.818], [-2.515, -7.688, 7.823], [-2.518, -4.129, 7.819], [-3.784, -9.221, 7.821], [-3.774, -2.101, 7.818], [-2.516, -0.564, 7.822], [-3.778, -5.665, 7.83], [-5.04, -0.565, 7.826], [-5.211, -0.554, 10.438], [-3.954, -5.893, 10.438], [-4.584, -3.226, 10.442], [-3.325, -8.566, 10.439], [-2.0, -2.442, 10.717], [-5.149, -10.458, 10.717], [-1.374, -5.116, 10.715], [-5.777, -7.786, 10.716], [-3.798, -1.576, 12.356], [-3.169, -4.247, 12.356], [-2.539, -6.917, 12.355], [-6.945, -9.586, 12.357], [-1.257, -0.84, 12.686], [-5.664, -3.511, 12.687], [-5.034, -6.182, 12.686], [-4.404, -8.852, 12.687], [-6.154, -7.924, 14.421], [-1.747, -5.253, 14.421], [-5.524, -10.594, 14.421], [-2.377, -2.583, 14.421], [-3.619, -7.206, 14.758], [-4.248, -4.536, 14.758], [-2.99, -9.877, 14.758], [-4.878, -1.866, 14.758], [-4.746, -8.958, 16.448], [-5.376, -6.288, 16.448], [-1.599, -0.947, 16.448], [-0.97, -3.618, 16.448], [-2.212, -8.233, 16.796], [-2.841, -5.562, 16.796], [-4.1, -0.222, 16.796], [-3.471, -2.892, 16.796], [-3.339, -9.985, 18.487], [-3.969, -7.314, 18.486], [-5.228, -1.974, 18.487], [-4.598, -4.644, 18.486], [-5.84, -9.268, 18.824], [-6.47, -6.598, 18.824], [-2.693, -1.256, 18.824], [-2.064, -3.927, 18.824]]}}], "notes_on_the_results": {"notes": ["at hole barriers under 0.59 eV the Fermi level is inside r²SCAN's own valence band, whose holes may hold the barrier up"]}, "run_times": ["structure search with the learned potential PET-MAD, 4 runs (236 to 276 atoms): 1,656 to 2,066 s each on 16 vCPUs (AMD EPYC).", "r²SCAN relaxation in our DFT code (236 atoms): 931 s on 16 vCPUs (Intel Xeon).", "r²SCAN single point in our DFT code (236 atoms): 1,123 s on 16 vCPUs (AMD EPYC)."]}